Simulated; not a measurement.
{"formula": "Mg2NbPt3", "space_group": "P4/mmm", "property": "orbital make-up of the electronic states", "method": {"name": "r²SCAN, with Löwdin's projections of the states", "program": "our DFT code", "known_error": "In our tests on 61 crystals, our DFT code and VASP agreed within 0.05 eV on a centre and 1 point on a share nine times in ten, but another choice of orbitals often changes a share by 10 to 60% of itself, and typically moves a centre by 0.1 eV, or by 0.3 for an early metal's d and 0.7 for a metal's p."}, "notes": ["Our DFT code projects the states on free atoms' orbitals, made orthogonal by Löwdin's method, and our own script averages over energy, so counts and shares are approximate.", "A shell's centre is the mean energy of the middle 80% of its filled states, over all its element's atoms, and its marks are the means around their 10% and 90% points. Its count includes its share of the bonds, so a formally empty shell has one too.", "Energies are from the Fermi level, and states are counted down to −12 eV, or −17 for Nb 4d. A shell may have gaps between its marks, so its centre is a mean and needn't be a level. Weight in a distant band can pull a mark far out, and the centre too.", "Densities of states are of both spins, and are converged to about 5%, except beside narrow peaks and in dips. Those at the Fermi level are averaged over about 0.1 eV, so beside a steep edge they take in its tail.", "The rest of the states lies in shells that aren't named, such as most elements' outer s, or in no orbital, as between the atoms. Most metals' empty p shells aren't projected on, so their neighbours' counts and shares take in part of that weight.", "These states are calculated without spin–orbit coupling, which would split Pt 5d."], "values": {"filled_shells": {"Nb 4d": {"electrons_per_atom": 4.2, "centre_eV": -2.71, "lower_mark_eV": -5.7, "upper_mark_eV": -0.4}, "Pt 5d": {"electrons_per_atom": 9.2, "centre_eV": -3.74, "lower_mark_eV": -5.5, "upper_mark_eV": -1.9}}, "states_at_the_fermi_level_per_eV_per_atom": 0.4, "mean_states_per_eV_per_atom_in_ranges_from_the_fermi_level": {"−1.5 to 0 eV": 0.5, "−0.3 to 0 eV": 0.36, "0 to 0.3 eV": 0.44, "0 to 1.5 eV": 0.44}, "shares_at_the_fermi_level_percent": {"Nb 4d": 42, "Pt 5d": 28, "the rest": 30}, "states_at_the_fermi_level_per_eV_per_atom_of_its_element": {"Nb 4d": 1.02, "Pt 5d": 0.22}}, "structure": {"cell": {"a": 2.903, "c": 11.177}, "sites": [["Mg", "2g", 0, 0, 0.3406], ["Nb", "1a", 0, 0, 0], ["Pt", "1d", 0.5, 0.5, 0.5], ["Pt", "2h", 0.5, 0.5, 0.1722]], "relaxed_in": "r²SCAN", "starting_structure": "a calculated one from the Alexandria database"}, "ground_state": {"method": "r²SCAN", "program": "our DFT code", "energy_above_hull_meV_per_atom": 18, "magnetic_order": "none"}, "notes_on_the_results": {"notes": ["Within 1.5 eV of the Fermi level the density of states, per eV and atom and averaged over about 0.1 eV, is highest (0.64) at −0.90 eV. Within 1.5 eV of the Fermi level it is lowest (0.34) at +0.65 eV."]}, "run_times": {"this_property": ["Our DFT code, r²SCAN single point with density of states (6 atoms, 576 k-points, 3,174-point k-mesh for the density of states): 39 s on 4 vCPUs (AMD EPYC)."]}}